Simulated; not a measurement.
{"formula": "KNaCrO4", "space_group": "P3m1", "property": "relaxed structure and formation energy", "method": {"name": "r²SCAN", "program": "dft", "known_error": "On oxides and halides in our tests, it missed measured formation enthalpies by 0.07 eV per atom and volumes by 1% on average. Its competing phases and elements may have used any of our builds. Put on one zero, their energies agreed within 0.13 meV per atom in nine of ten, but about one magnetic run in fifty ended in another state."}, "notes": ["A learned potential took the relaxation's first steps, and DFT finished it. No distortion of lower symmetry was looked for, except any that an order of spins or orbitals brings, so the crystal may be unstable against one.", "The hull is built from a list of measured and predicted phases of these elements, in the same method. Most of those were relaxed by a learned potential and then loosely by DFT, which in a few left the potential's cell as it was.", "In our tests the cohesive energies of 22 transition metals missed by 0.4 eV per atom on average, and a compound carries its elements' errors in proportion.", "A label such as K1 counts that element's sites, in the structure's order.", "The formation energy is relative to bcc K, bcc Na, antiferromagnetic bcc Cr and O₂ molecules.", "Our list of phases has no other structure of this formula, so none was compared.", "In a chromate or an alkali metal's vanadate, the gap in r²SCAN can be too wide, as four were by 15 to 23% in our tests."], "structure": {"cell": {"a": 5.757, "c": 7.346}, "sites": [["K", "1a", 0, 0, 0], ["K", "1b", "1/3", "2/3", 0.3458], ["Na", "1a", 0, 0, 0.5003], ["Na", "1c", "2/3", "1/3", 0.6892], ["Cr", "1b", "1/3", "2/3", 0.7789], ["Cr", "1c", "2/3", "1/3", 0.2202], ["O", "1b", "1/3", "2/3", 0.999], ["O", "1c", "2/3", "1/3", -0.0019], ["O", "3d", 0.1788, 0.8212, 0.6997], ["O", "3d", 0.8207, 0.1793, 0.2997]], "relaxed_in": "r²SCAN", "before_relaxation": {"source": "a calculated one, made by putting other elements into a structure from the Materials Project or the Crystallography Open Database and relaxing it with the learned potential PET-OMat", "space_group": "P3m1", "cell": {"a": 5.873, "c": 7.513}, "sites": [["K", "1a", 0, 0, 0], ["K", "1b", "1/3", "2/3", 0.3394], ["Na", "1a", 0, 0, 0.4999], ["Na", "1c", "2/3", "1/3", 0.6979], ["Cr", "1b", "1/3", "2/3", 0.7761], ["Cr", "1c", "2/3", "1/3", 0.2213], ["O", "1b", "1/3", "2/3", 0.9937], ["O", "1c", "2/3", "1/3", 0.0018], ["O", "3d", 0.1798, 0.8202, 0.6985], ["O", "3d", 0.8197, 0.1803, 0.2989]]}}, "values": {"formation_energy_eV_per_atom": -2.095, "energy_above_hull_meV_per_atom": 18, "cohesive_energy_eV_per_atom": 4.49, "band_gap_eV": 3.29, "gap_is_direct": false, "least_direct_gap_eV": 3.32, "density_g_per_cm3": 2.8, "volume_Å3_per_atom": 15.06, "magnetic_order": "none", "dimensions_of_bonding": 3, "is_polar": true, "nearest_neighbours_Å": {"Cr–O": 1.62, "Na–O": 2.27, "K–O": 2.55}, "neighbours": {"K1": "12 O (6 at 2.84 and 6 at 3.32 Å)", "K2": "10 O (1 at 2.55, 6 at 2.90 and 3 at 3.02 Å)", "Na1": "6 O (3 at 2.31 and 3 at 2.32 Å) [NaO₆ octahedron, angles 84 to 96°]", "Na2": "7 O (1 at 2.27 and 6 at 2.88 Å) [3 more O at 3.25 Å]", "Cr1 and Cr2": "4 O at 1.62 to 1.65 Å [CrO₄ tetrahedron]", "O1": "1 Cr at 1.62 Å and 4 K (1 at 2.55 and 3 at 3.32 Å)", "O2": "1 Cr at 1.63 Å, 1 Na at 2.27 Å and 3 K at 3.32 Å", "O3": "1 Cr at 1.65 Å, 3 Na (1 at 2.31 and 2 at 2.88 Å) and 2 K at 2.84 and 3.02 Å", "O4": "1 Cr at 1.64 Å, 1 Na at 2.32 Å and 3 K (1 at 2.84 and 2 at 2.90 Å)"}, "shortest_distances_of_other_pairs_Å": {"K–Cr": 3.18, "Na–Cr": 3.39, "K–Na": 3.51, "Na–Na": 3.6}, "lowest_mixture_of_other_formulas": [{"formula": "K3NaCr2O8", "space_group": "C2/c", "share_of_atoms": 0.667, "formation_energy_eV_per_atom": -2.138, "structure_is_from": "the Materials Project"}, {"formula": "Na2CrO4", "space_group": "Cmcm", "share_of_atoms": 0.333, "formation_energy_eV_per_atom": -2.063, "structure_is_from": "the Materials Project"}], "energy_above_that_mixture_meV_per_atom": 18}, "notes_on_the_results": {"notes": ["Through its 6 O, Na1 shares edges with 3 Na, and corners with 6 Cr. Through its 7 O, Na2 shares edges with 3 Na and 3 Cr, and corners with 6 Na and 1 Cr. Through its 4 O, Cr1 shares edges with 3 Na, and corners with 3 Na. Through its 4 O, Cr2 shares corners with 4 Na. That count leaves out K.", "No moments survive from a start with parallel spins.", "The band gap is indirect, from Γ to a point near k = (0.4, 0, 0.26). The least direct gap lies at M. Here k is in the reciprocal axes of the conventional cell."]}, "run_times": {"relaxation_and_ground_state": ["r²SCAN single point, 2 runs (14 atoms): 12 s (240 k-points) and 19 s (48 k-points, spin-polarised) on 4 vCPUs.", "r²SCAN relaxation (14 atoms, 48 k-points, 6 steps): 17 s on 4 vCPUs (Intel Xeon).", "r²SCAN single point with band energies, 2 runs (14 atoms, 48 k-points): 17 s (bands at 38 k-points) and 18 s (bands at 28 k-points) on 4 vCPUs (Intel Xeon).", "Together these used 5.5 vCPU-minutes."]}}